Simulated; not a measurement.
{"formula": "V3O5F3", "space_group": "Cc", "property": "magnetic ground state among collinear orders", "method": {"name": "r²SCAN+U (U = 1 eV on V)", "program": "dft", "known_error": "On oxides and halides with a U in our tests, it told rightly whether a magnet has a net moment or is an antiferromagnet in 158 of 184, missed measured ordered moments by 0.3 μB on average, and gave an order to 10 of 11 that really have none. Its competing phases and elements may have used any of our builds. Put on one zero, their energies agreed within 0.13 meV per atom in nine of ten, but about one magnetic run in fifty ended in another state."}, "notes": ["The moments are spins alone, and a site's is that within a sphere whose radius is about 0.4 of its atom's shortest bond.", "A label such as V1 counts that element's sites, in the structure's order.", "A U can give moments to a compound with one d electron that really has none, as it does the metal SrVO₃, and VO₂, whose ions really pair."], "caution": "Some of these results are doubtful; see the notes after them.", "structure": {"cell": {"a": 8.929, "b": 11.259, "c": 4.896, "beta": 90.89}, "sites": [["V", "4a", 0, 0.0711, 0], ["V", "4a", 0.0096, 0.4044, 0.5169], ["V", "4a", 0.2591, 0.1656, 0.5048], ["O", "4a", 0.1326, 0.0645, 0.6372], ["O", "4a", 0.1361, 0.3035, 0.6058], ["O", "4a", 0.3872, 0.1706, 0.8126], ["O", "4a", 0.3974, 0.073, 0.3171], ["O", "4a", 0.4019, 0.4527, 0.7761], ["F", "4a", 0.1177, 0.46, 0.2017], ["F", "4a", 0.1458, 0.1793, 0.151], ["F", "4a", 0.3854, 0.3032, 0.35]], "relaxed_in": "r²SCAN+U (U = 1 eV on V)", "starting_structure": "a calculated one from the Materials Project"}, "values": {"magnetic_order": "ferromagnetic", "kind_of_order_is_decided_in_this_method": false, "net_moment_μB_per_formula_unit": 2.0, "magnetisation_T": 0.19, "site_moments_μB": {"V1": 0.75, "V2": 0.12, "V3": 0.74, "O1": -0.08, "O3": -0.04, "O5": -0.13}, "list_of_orders": [{"order": "parallel spins", "energy_meV_per_magnetic_atom": 0}, {"order": "spins opposed in none of the V1–V1 pairs at 2.92 Å, none of the V1–V3 pairs at 3.53 Å and half at 3.66 Å", "energy_meV_per_magnetic_atom": 0.4}, {"order": "spins opposed in none of the V1–V1 pairs at 2.92 Å, none of the V1–V3 pairs at 3.53 Å and all at 3.66 Å", "energy_meV_per_magnetic_atom": 0.5}, {"order": "spins opposed in all of the V1–V1 pairs at 2.92 Å, 2/3 of the V1–V3 pairs at 3.53 Å and none at 3.66 Å", "energy_meV_per_magnetic_atom": 22}]}, "ground_state": {"method": "r²SCAN+U", "program": "dft", "energy_above_hull_meV_per_atom": 60}, "notes_on_the_results": {"notes": ["By their coarse meshes of k-points, the list's energies can be several meV off.", "Another structure of this formula, one from Alexandria in space group Cc too but with its atoms arranged differently, lies 13 meV per atom below the crystal.", "The magnetic order is undecided, since the lowest states are too close to rank with confidence. One of them has opposed spins and no net moment, and the values are for another.", "This is the lowest state found from 14 collinear starts. The list's distances and energies, per magnetic atom, are from rougher runs with fewer k-points, on the structure relaxed from parallel spins. With the full k-points, and relaxed only where that promised a gain, the best other state lies 0.4 meV per magnetic atom higher. The gap depends on the order: in r²SCAN+U and on the same k-points, another state, with opposed spins and no net moment, has a gap that is 0.15 eV wider. In the rougher runs, an opposed order at +0.5 meV per magnetic atom has a gap in r²SCAN+U that is 0.22 eV wider than parallel spins'. The list leaves out further states, from +5.8 up. The atoms that count as magnetic here are 2/3 of the V.", "The electrons with a U may settle in several states, and this is the lowest that a search found in this cell."]}}